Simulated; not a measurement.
{"formula": "Ba2CaMg", "space_group": "Imm2", "property": "Bader charges", "method": {"name": "r²SCAN, with Bader's analysis of the density", "program": "our DFT code", "known_error": "In our tests on over 100 crystals, our DFT code's and VASP's mean charges of an element differed by 0.01 e in the median, and by about 0.3 e at most, in perchlorates, where our DFT code's match a calculation with all the electrons."}, "notes": ["Sites are numbered by element in the order of the structure's list, and are given only where an element's atoms differ by 0.05 e or more.", "A Bader charge is not an oxidation state: in a salt it's usually smaller, and in an alloy it also counts how the atoms share the space.", "Our own script averages the atoms' charges, and gives any maximum of the density on a bond between two like atoms of a non-metal or metalloid to those atoms."], "caution": "Some of these results are doubtful; see the notes after them.", "values": {"mean_charges_e": null}, "structure": {"cell": {"a": 4.377, "b": 6.591, "c": 13.334}, "sites": [["Ba", "2a", 0, 0, 0], ["Ba", "2b", 0, 0.5, 0.2071], ["Ca", "2a", 0, 0, 0.4227], ["Mg", "2b", 0, 0.5, 0.7282]], "relaxed_in": "r²SCAN", "starting_structure": "a calculated one from the Alexandria database"}, "ground_state": {"method": "r²SCAN", "program": "our DFT code", "energy_above_hull_meV_per_atom": 50, "magnetic_order": "ferromagnetic", "kind_of_order_is_decided_in_this_method": false}, "notes_on_the_results": {"notes": ["A run for this analysis departs from the ground state's: a moment differs by 1.11 μB. So one of the two isn't converged, or they are in different states. For that reason its figures, which follow, don't count as the crystal's values.", "Bader charges, in e, as each element's mean: Ba +0.69, Ca +0.21 and Mg −1.58.", "Where an element's atoms differ, their charges by site are: Ba1 +0.57 and Ba2 +0.80.", "The atoms' regions have mean volumes, in Å³, of: Ba 44.0, Ca 42.4 and Mg 61.9.", "The remaining notes are on the crystal's structure and ground state.", "Another structure of this formula, one from Alexandria in space group P4/mmm, lies 13 meV per atom below the crystal.", "The magnetic order is undecided, since a rougher run with opposed spins, which are slight within the atomic spheres, ended near or below parallel spins and wasn't followed up. DFT often gives a metal weak moments that the real one lacks, so this one's may not be real."]}, "run_times": {"this_property": ["Our DFT code, r²SCAN single point with Bader charges (4 atoms, 1,080 k-points, spin-polarised): 6.0 min on 16 vCPUs (Intel Xeon)."]}}